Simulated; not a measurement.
{"material": "P6/mmm ScB₂(10-11) on Pbam Ru₅Si₃(010)", "family": "joints between two conductors", "design": {"substrate": "Ru5Si3", "film": "ScB2", "fit": 1}, "method": "One abrupt interface between two stoichiometric slabs in vacuum, at 0 K, with the film strained to the substrate. Indices are on the axes of each space group's standard setting. Each crystal was relaxed beforehand in r²SCAN+rVV10 in VASP. The learned potential PET-MAD ranked its faces and endings, and with D3 chose the arrangement, and but for magnetic metals and some other magnets set the film's thinning and inner displacements and each slab's far face, which DFT holds as they are. r²SCAN+rVV10 in our DFT code (PAW, 480 eV, dipole correction) relaxed up to 6 Å on each side of the interface, and the same atoms of each slab alone, for up to three pairs of endings. The values are those of the pair with the highest work of separation less the cost of its two cuts, which is the potential's less what the bare slabs gain in DFT.", "check_against_measurements": {"summary": "The works were compared with published values for 30 pairs. The 6 pairs of solid elements, whose values rest on estimated surface energies, were 0.27 J/m² off (root mean square), but the 24 of a metal on a carbide, nitride or boride, mostly measured as liquid drops and then raised by 28% (the median by which the solid metals' calculated surface energies exceed their liquids' measured surface tensions), were 1.3 J/m² too high on average, and their differences hardly beat predicting none (1.15 against 1.26 J/m²). The work functions of 41 faces, nearly all of elements, were 0.31 eV off, and 0.11 eV too low on average. Works between other compounds, and the distance, are unchecked. About a fifth of the library was added after this comparison: most of its magnets, ordered alloys and semimetals, every crystal of over 24 atoms, and those with Pr, Nd or a noble gas.", "properties": {"work of separation": {"bar": "missed, with an error in a change of 1.18 J/m², against a bar of 0.45 and 1.44 for predicting no change", "least_change_taken_as_resolved": "1.45 J/m²"}, "contact potential": {"bar": "missed, with an error in a change of 0.41 eV, against a bar of 0.30 and 0.82 for predicting no change", "least_change_taken_as_resolved": "0.45 eV"}}}, "warnings": ["Nothing tests how far the two crystals would react in time, or whether this interface could be grown. Other faces, endings or oxygen contents can give very different values."], "caution": "Some of these results are doubtful; see the notes after them.", "substrate": {"formula": "Ru5Si3", "space_group": "Pbam", "lattice_lengths_A": [5.232, 9.775, 4.016], "face": "(010)", "cells_in_the_ending": 1, "outer_planes_before_relaxing": "RuSi, RuSi at 1.2 Å, Ru at 2.2 Å, Ru at 2.7 Å", "on_the_relaxed_bare_face": "each element's outermost atom lies at a depth of 0.0 Å for Si and 0.1 Å for Ru", "bare_work_function_eV": 4.59}, "film": {"formula": "ScB2", "space_group": "P6/mmm", "lattice_lengths_A": [3.143, 3.143, 3.53], "face": "(10-11)", "cells_in_the_ending": 1, "outer_planes_before_relaxing": "B, Sc at 0.4 Å, B at 0.7 Å, B at 2.2 Å", "on_the_relaxed_bare_face": "each element's outermost atom lies at a depth of 0.0 Å for B and 0.1 Å for Sc", "note": "The lattice lengths are the unstrained crystal's, and the bare levels the strained film's.", "bare_work_function_eV": 3.83}, "fit": "6 cells of ScB₂(10-11) on 4 of Ru₅Si₃(010), with [1-210] along [102], in 84.0 Å² and 204 atoms; the film is strained by +4.2% and −4.1% in the plane and +0.3% along its normal", "values": {"work_of_separation_J_per_m2": 3.68, "shortest_distance_across_A": 2.04, "contact_potential_eV": -0.76}, "standard_errors": {}, "definitions": {"work_of_separation_J_per_m2": "The energy to part the interface into two relaxed slabs, with the film still strained.", "shortest_distance_across_A": "The shortest distance between an atom of the substrate and one of the film.", "contact_potential_eV": "The film's work function less the substrate's, on the bare faces that join."}, "search": ["the learned potential PET-MAD, with D3's dispersion, relaxed 48 placings of 3 pairs of endings, and has a work of separation of 4.21 J/m² for this one", "Ru₅Si₃ ends, before relaxing and in one cell of its face, in RuSi, RuSi at 1.2 Å, Ru at 2.2 Å, Ru at 2.7 Å", "ScB₂ ends, before relaxing and in one cell of its face, in B, Sc at 0.4 Å, B at 0.7 Å, B at 2.2 Å"], "other_endings": ["in the same DFT with Ru₅Si₃ ending in RuSi, Ru at 1.2 Å, Ru at 1.6 Å, RuSi at 2.6 Å, which ranks 0.17 J/m² behind: contact potential −0.87 eV and work of separation 3.52 J/m², with a bare work function of 4.70 eV for Ru₅Si₃ and B–Ru nearest across (its joined cell's furthest atom, of Ru, moved 1.12 Å)", "in the same DFT with Ru₅Si₃ ending in RuSi, RuSi at 1.3 Å, RuSi at 2.5 Å, which ranks 0.58 J/m² behind: contact potential −0.97 eV and work of separation 3.38 J/m², with a bare work function of 4.80 eV for Ru₅Si₃ and B–Si nearest across (its joined cell's furthest atom, of Si, moved 0.95 Å)"], "bonding": "shortest distance across 2.04 Å (B–Si, the film's atom first); contacts within 1.17 times their covalent radii and 0.7 Å of both atoms' shortest: B–Si 7.1 per nm² at 2.04–2.26 Å, B–Ru 11.9 per nm² at 2.18–2.65 Å, Sc–Ru 9.5 per nm² at 2.58–3.19 Å, Sc–Si 4.8 per nm² at 2.73–2.91 Å", "structure": {"cell_A": [[8.032, 5.232, 0.0], [-8.032, 5.232, 0.0], [0.0, 0.0, 40.32]], "symbols": "Ru Si Ru Ru Si Ru Ru Si Ru Si Ru Ru Si Ru Ru Si Ru Si Ru Ru Si Ru Ru Si Ru Si Ru Ru Si Ru Ru Si Ru Si Ru Ru Si Ru Ru Si Ru Si Ru Ru Si Ru Ru Si Ru Si Ru Ru Si Ru Ru Si Ru Si Ru Ru Si Ru Ru Si Ru Si Ru Ru Si Ru Ru Si Ru Si Ru Ru Si Ru Ru Si Ru Si Ru Ru Si Ru Ru Si Ru Si Ru Ru Si Ru Ru Si B Sc B B Sc B B Sc B B Sc B B Sc B B Sc B B Sc B B Sc B B Sc B B Sc B B Sc B B Sc B B Sc B B Sc B B Sc B B Sc B B Sc B B Sc B B Sc B B Sc B B Sc B B Sc B B Sc B B Sc B B Sc B B Sc B B Sc B B Sc B B Sc B B Sc B B Sc B B Sc B B Sc B B Sc B B Sc B B Sc B", "substrate_atoms": 96, "positions_from_the_learned_potential_A": [[6.03, 4.87, 7.16], [-2.01, 7.59, 7.25], [-4.01, 5.99, 7.93], [4.01, 3.3, 8.34], [6.03, 4.41, 9.43], [-2.01, 6.96, 9.6], [-4.02, 5.2, 10.55], [4.02, 2.63, 10.63], [-2.01, 8.72, 11.72], [-2.01, 5.91, 11.95], [-4.02, 7.02, 12.83], [4.02, 4.41, 13.28], [-2.01, 8.53, 14.17], [-2.01, 6.1, 14.43], [-4.01, 7.8, 15.48], [-4.04, 5.2, 15.52], [5.96, 4.45, 16.47], [-2.01, 7.22, 16.65], [-4.2, 6.02, 17.75], [4.1, 3.39, 18.12], [6.03, 4.73, 18.91], [-1.97, 6.65, 18.89], [-3.81, 5.53, 20.51], [-3.7, 7.85, 20.23], [2.01, 4.87, 7.16], [2.01, 2.36, 7.25], [0.0, 0.76, 7.93], [-0.0, 3.3, 8.34], [2.01, 4.41, 9.43], [2.01, 1.72, 9.6], [0.0, 10.43, 10.55], [0.0, 2.63, 10.63], [2.01, 3.49, 11.72], [-6.02, 5.91, 11.95], [0.0, 1.79, 12.83], [-0.0, 4.41, 13.28], [2.01, 3.3, 14.17], [-6.02, 6.1, 14.43], [-0.09, 2.6, 15.55], [-7.96, 5.22, 15.55], [2.05, 4.27, 16.43], [1.93, 1.92, 16.9], [-0.01, 0.76, 17.83], [0.04, 3.36, 18.24], [1.96, 4.82, 18.6], [1.98, 1.79, 19.77], [0.29, 9.91, 20.22], [0.22, 3.05, 20.64], [-6.02, 4.87, 7.16], [2.01, 7.59, 7.25], [0.0, 5.99, 7.93], [-0.0, 8.53, 8.34], [-6.02, 4.41, 9.43], [2.01, 6.96, 9.6], [0.0, 5.2, 10.55], [0.0, 7.86, 10.63], [2.01, 8.72, 11.72], [2.01, 5.91, 11.95], [0.0, 7.02, 12.83], [-0.0, 9.64, 13.28], [2.01, 8.53, 14.17], [2.01, 6.1, 14.43], [0.0, 7.9, 15.43], [-0.05, 5.12, 15.44], [-6.03, 4.22, 16.73], [2.1, 7.1, 16.67], [0.17, 6.03, 17.53], [-0.28, 8.58, 17.99], [-5.68, 4.7, 19.1], [1.86, 7.55, 19.07], [0.28, 5.41, 20.12], [-0.41, 7.67, 20.28], [-2.01, 4.87, 7.16], [-2.01, 2.36, 7.25], [4.02, 5.99, 7.93], [-4.02, 3.3, 8.34], [-2.01, 4.41, 9.43], [-2.01, 1.72, 9.6], [4.02, 5.2, 10.55], [-4.02, 2.63, 10.63], [-2.01, 3.49, 11.72], [6.02, 5.91, 11.95], [4.02, 7.02, 12.83], [-4.02, 4.41, 13.28], [-2.01, 3.3, 14.17], [6.02, 6.1, 14.43], [-3.9, 2.63, 15.62], [3.99, 5.32, 15.47], [-2.01, 4.55, 16.81], [-1.96, 2.07, 17.14], [4.03, 6.02, 17.87], [-3.77, 3.38, 18.48], [-1.86, 4.32, 19.46], [-1.77, 1.72, 19.99], [3.01, 4.61, 20.6], [3.85, 6.83, 20.12], [3.76, 6.3, 33.16], [3.55, 3.93, 33.07], [2.09, 5.88, 32.68], [1.39, 6.8, 31.23], [3.91, 6.13, 30.8], [3.74, 3.72, 30.51], [3.11, 4.58, 29.06], [1.59, 6.54, 28.7], [4.11, 5.88, 28.34], [3.45, 6.76, 26.91], [3.29, 4.35, 26.56], [1.78, 6.32, 26.18], [5.16, 4.56, 24.76], [3.66, 6.53, 24.4], [3.48, 4.11, 24.1], [2.82, 5.0, 22.74], [5.39, 4.35, 22.16], [3.84, 6.23, 22.04], [1.08, 4.56, 33.16], [0.87, 2.18, 33.07], [-0.59, 4.13, 32.68], [-1.29, 5.05, 31.23], [1.23, 4.38, 30.8], [1.06, 1.98, 30.51], [0.43, 2.84, 29.06], [-1.09, 4.8, 28.7], [1.43, 4.14, 28.34], [0.77, 5.01, 26.91], [0.6, 2.61, 26.57], [-0.91, 4.56, 26.19], [2.47, 2.82, 24.81], [0.96, 4.79, 24.43], [0.79, 2.38, 24.11], [0.13, 3.28, 22.74], [2.62, 2.57, 22.34], [1.17, 4.6, 21.97], [-0.26, 8.92, 33.16], [-0.47, 6.54, 33.07], [-1.93, 8.49, 32.68], [5.4, 4.18, 31.23], [-0.11, 8.74, 30.8], [-0.28, 6.34, 30.51], [-0.91, 7.2, 29.06], [5.61, 3.93, 28.7], [0.09, 8.5, 28.34], [-0.56, 9.37, 26.91], [-0.73, 6.97, 26.55], [-2.24, 8.92, 26.19], [1.14, 7.19, 24.73], [-0.38, 9.13, 24.41], [-0.54, 6.72, 24.03], [-1.22, 7.61, 22.65], [1.42, 6.97, 22.15], [-0.22, 8.89, 22.03], [-1.6, 2.81, 33.16], [6.22, 5.67, 33.07], [-3.27, 2.39, 32.68], [-3.97, 3.31, 31.23], [-1.44, 2.64, 30.8], [6.42, 5.47, 30.51], [5.78, 6.33, 29.06], [-3.77, 3.06, 28.7], [-1.25, 2.39, 28.34], [-1.9, 3.27, 26.91], [5.96, 6.1, 26.55], [-3.59, 2.82, 26.19], [-0.22, 1.08, 24.8], [-1.73, 3.03, 24.38], [6.17, 5.83, 24.04], [5.54, 6.71, 22.55], [-0.03, 0.91, 22.32], [-1.49, 2.79, 21.99], [-2.94, 7.17, 33.16], [-3.15, 4.8, 33.07], [-4.61, 6.75, 32.68], [2.73, 2.44, 31.23], [-2.78, 7.0, 30.8], [-2.95, 4.59, 30.51], [-3.59, 5.45, 29.06], [2.93, 2.18, 28.7], [-2.59, 6.75, 28.34], [-3.24, 7.63, 26.91], [-3.41, 5.22, 26.55], [-4.92, 7.17, 26.21], [-1.54, 5.43, 24.77], [-3.07, 7.38, 24.42], [-3.24, 4.97, 24.04], [-3.86, 5.86, 22.67], [-1.4, 5.24, 22.18], [-2.9, 7.14, 22.01], [-5.61, 5.43, 33.16], [2.21, 8.29, 33.07], [-7.28, 5.0, 32.68], [0.05, 0.69, 31.23], [-5.46, 5.26, 30.8], [2.4, 8.08, 30.51], [1.77, 8.94, 29.06], [0.25, 0.44, 28.7], [-5.27, 5.01, 28.34], [-5.92, 5.88, 26.91], [1.95, 8.72, 26.53], [-7.6, 5.44, 26.2], [-4.23, 3.69, 24.73], [-5.75, 5.65, 24.38], [2.15, 8.48, 23.99], [1.4, 9.4, 22.54], [-4.0, 3.46, 22.12], [-5.65, 5.42, 21.71]], "relaxed_positions_A": [[6.03, 4.87, 7.16], [-2.01, 7.59, 7.25], [-4.01, 5.99, 7.93], [4.01, 3.3, 8.34], [6.03, 4.41, 9.43], [-2.01, 6.96, 9.6], [-4.02, 5.2, 10.55], [4.02, 2.63, 10.63], [-2.01, 8.72, 11.72], [-2.01, 5.91, 11.95], [-4.02, 7.02, 12.83], [4.02, 4.41, 13.28], [-2.01, 8.53, 14.17], [-2.01, 6.1, 14.43], [-4.02, 7.81, 15.48], [-4.04, 5.23, 15.52], [5.95, 4.41, 16.44], [-2.04, 7.19, 16.69], [-4.21, 6.04, 17.77], [4.1, 3.43, 18.14], [6.04, 4.76, 18.9], [-1.95, 6.65, 18.94], [-3.82, 5.53, 20.53], [-3.68, 7.84, 20.24], [2.01, 4.87, 7.16], [2.01, 2.36, 7.25], [0.0, 0.76, 7.93], [-0.0, 3.3, 8.34], [2.01, 4.41, 9.43], [2.01, 1.72, 9.6], [0.0, 10.43, 10.55], [0.0, 2.63, 10.63], [2.01, 3.49, 11.72], [-6.02, 5.91, 11.95], [0.0, 1.79, 12.83], [0.0, 4.41, 13.28], [2.01, 3.3, 14.17], [-6.02, 6.1, 14.43], [-0.07, 2.62, 15.54], [-7.96, 5.25, 15.54], [2.04, 4.29, 16.45], [1.93, 1.94, 16.93], [-0.04, 0.77, 17.82], [0.06, 3.36, 18.25], [1.99, 4.87, 18.62], [1.96, 1.75, 19.8], [0.19, 9.93, 20.22], [0.21, 3.05, 20.65], [-6.02, 4.87, 7.16], [2.01, 7.59, 7.25], [0.0, 5.99, 7.93], [-0.0, 8.53, 8.34], [-6.02, 4.41, 9.43], [2.01, 6.96, 9.6], [0.0, 5.2, 10.55], [0.0, 7.86, 10.63], [2.01, 8.72, 11.72], [2.01, 5.91, 11.95], [0.0, 7.02, 12.83], [0.0, 9.64, 13.28], [2.01, 8.53, 14.17], [2.01, 6.1, 14.43], [-0.01, 7.89, 15.41], [-0.04, 5.15, 15.44], [-6.04, 4.25, 16.7], [2.09, 7.13, 16.68], [0.16, 6.04, 17.55], [-0.3, 8.58, 17.96], [-5.73, 4.74, 19.09], [1.83, 7.6, 19.09], [0.3, 5.4, 20.14], [-0.4, 7.68, 20.3], [-2.01, 4.87, 7.16], [-2.01, 2.36, 7.25], [4.02, 5.99, 7.93], [-4.02, 3.3, 8.34], [-2.01, 4.41, 9.43], [-2.01, 1.72, 9.6], [4.02, 5.2, 10.55], [-4.02, 2.63, 10.63], [-2.01, 3.49, 11.72], [6.02, 5.91, 11.95], [4.02, 7.02, 12.83], [-4.02, 4.41, 13.28], [-2.01, 3.3, 14.17], [6.02, 6.1, 14.43], [-3.91, 2.65, 15.58], [3.99, 5.33, 15.46], [-2.01, 4.57, 16.82], [-1.97, 2.15, 17.18], [4.05, 6.06, 17.82], [-3.79, 3.41, 18.51], [-1.86, 4.33, 19.48], [-1.83, 1.73, 20.01], [3.04, 4.57, 20.63], [3.79, 6.83, 20.12], [3.78, 6.27, 33.22], [3.57, 3.89, 33.13], [2.11, 5.84, 32.75], [1.41, 6.76, 31.29], [3.94, 6.09, 30.86], [3.76, 3.69, 30.58], [3.13, 4.55, 29.12], [1.61, 6.51, 28.77], [4.13, 5.85, 28.41], [3.48, 6.72, 26.97], [3.31, 4.33, 26.6], [1.81, 6.28, 26.24], [5.17, 4.54, 24.82], [3.69, 6.51, 24.43], [3.49, 4.1, 24.15], [2.82, 5.0, 22.77], [5.41, 4.34, 22.19], [3.86, 6.23, 22.06], [1.1, 4.52, 33.22], [0.89, 2.15, 33.13], [-0.56, 4.1, 32.75], [-1.26, 5.02, 31.29], [1.26, 4.35, 30.86], [1.09, 1.94, 30.58], [0.45, 2.8, 29.12], [-1.06, 4.76, 28.77], [1.45, 4.1, 28.41], [0.8, 4.98, 26.97], [0.62, 2.59, 26.61], [-0.88, 4.53, 26.25], [2.48, 2.8, 24.87], [0.98, 4.77, 24.46], [0.82, 2.35, 24.15], [0.17, 3.26, 22.77], [2.65, 2.58, 22.37], [1.17, 4.57, 22.01], [-0.23, 8.88, 33.22], [-0.44, 6.51, 33.13], [-1.9, 8.46, 32.75], [5.43, 4.15, 31.29], [-0.08, 8.71, 30.86], [-0.25, 6.3, 30.58], [-0.89, 7.16, 29.12], [5.63, 3.89, 28.77], [0.11, 8.46, 28.41], [-0.54, 9.34, 26.97], [-0.71, 6.94, 26.59], [-2.22, 8.9, 26.26], [1.15, 7.17, 24.79], [-0.35, 9.11, 24.45], [-0.53, 6.71, 24.09], [-1.2, 7.6, 22.7], [1.44, 6.95, 22.18], [-0.19, 8.88, 22.08], [-1.57, 2.78, 33.22], [6.25, 5.63, 33.13], [-3.24, 2.35, 32.75], [-3.94, 3.28, 31.29], [-1.42, 2.6, 30.86], [6.44, 5.43, 30.58], [5.81, 6.29, 29.12], [-3.74, 3.02, 28.77], [-1.22, 2.36, 28.41], [-1.88, 3.23, 26.97], [5.98, 6.07, 26.59], [-3.56, 2.79, 26.25], [-0.19, 1.05, 24.85], [-1.69, 3.02, 24.43], [6.18, 5.82, 24.1], [5.56, 6.7, 22.65], [-0.02, 0.89, 22.35], [-1.47, 2.78, 22.04], [-2.91, 7.14, 33.22], [-3.12, 4.76, 33.13], [-4.58, 6.71, 32.75], [2.75, 2.4, 31.29], [-2.76, 6.96, 30.86], [-2.93, 4.56, 30.58], [-3.56, 5.42, 29.12], [2.95, 2.15, 28.77], [-2.56, 6.72, 28.41], [-3.22, 7.59, 26.97], [-3.39, 5.19, 26.59], [-4.9, 7.14, 26.26], [-1.53, 5.42, 24.82], [-3.05, 7.37, 24.46], [-3.21, 4.95, 24.1], [-3.88, 5.85, 22.72], [-1.39, 5.24, 22.21], [-2.91, 7.13, 22.07], [-5.59, 5.4, 33.22], [2.23, 8.25, 33.13], [-7.26, 4.97, 32.75], [0.07, 0.66, 31.29], [-5.44, 5.22, 30.86], [2.43, 8.05, 30.58], [1.79, 8.91, 29.12], [0.28, 0.4, 28.77], [-5.24, 4.97, 28.41], [-5.89, 5.85, 26.97], [1.97, 8.69, 26.59], [-7.57, 5.41, 26.26], [-4.21, 3.67, 24.8], [-5.72, 5.63, 24.44], [2.16, 8.46, 24.06], [1.42, 9.41, 22.63], [-3.94, 3.46, 22.14], [-5.56, 5.43, 21.88]], "largest_force_eV_per_A": 0.049}, "notes_on_the_results": {"warnings": ["The joined cell has rearranged, moving an atom of Ru in Ru₅Si₃ by 1.2 Å, and another search could end elsewhere."]}, "run_times": ["structure search with the learned potential PET-MAD and D3 (204 atoms): 543 s on 16 vCPUs (AMD EPYC).", "r²SCAN+rVV10 relaxation of a slab in our DFT code, 7 runs (96 to 204 atoms): 98 to 636 s each on 16 vCPUs (AMD EPYC).", "r²SCAN+rVV10 single point of a slab in our DFT code, 7 runs (96 to 204 atoms): 113 to 536 s each on 16 vCPUs (AMD EPYC)."]}